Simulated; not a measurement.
{"material": "amorphous Zn₄₉Ge₂₂Hf₁₇Sn₁₂ oxide", "family": "amorphous oxide semiconductors", "design": {"base": "Zn", "second": "Sn", "second_percent": 12, "third": "Ge", "third_percent": 22, "fourth": "Hf", "fourth_percent": 17}, "nominal_atomic_percent": {"Ge": 8.76, "Hf": 6.77, "O": 60.16, "Sn": 4.78, "Zn": 19.52}, "method": "One cell of this glass, which learned potentials quenched from the melt and DFT then relaxed. One cell's values scatter about the glass's. Springs kept the hot anions from pairing. So fast a quench leaves more disorder than a real glass has, and the composition may really crystallise or unmix. VASP then calculated the cells in r²SCAN+rVV10 at one k-point, without spin. A cell counts as relaxed if no force is over 0.15 eV/Å. A learned potential proposes how the ions follow a strain or a field, and directions in which it slides are pinned. That can leave one cell's modulus a fifth too high. The moduli are Voigt's averages, an upper bound. Neighbours are counted within 1.32 times the cation's usual distance to its three nearest anions, and their means are over the cations. The mean bond length averages each kind of bond's median. The formation energy is from the elements' crystals and molecules, whose runs had their own cutoff and k-meshes, with no correction. The electrons' responses are plain r²SCAN's. The spectrum is of independent electrons on a finer mesh, with the empty bands raised by HSE06's shift. Tauc's line is fitted where α is 30,000 to 200,000 per cm, and no gap is given where it ends well below the cells' lowest transitions. The index is at 633 nm, from ε∞ in a finite field, with that spectrum's dispersion.", "check_against_measurements": {"summary": "Against measurements on dense films and bulk glasses of oxides and oxynitrides, this method's mean error, and its root-mean-square error in a change, were: density 1% low and 5% (45 cases); Young's modulus 18% low and 21% (29 cases); index 1% high and 3% (34 cases); dielectric constant κ 3% low and 37% (76 cases); Tauc gap 13% low and 23% (31 cases, and 1 with no value). Over amorphous materials of all sorts, they were 1% high and 2% for 50 bond lengths, and 1% high and 13% for 53 coordination numbers. No formation energy or thermal conductivity was compared.", "properties": {"density": {"bar": "met", "least_change_taken_as_resolved": "12%"}, "Young's modulus": {"bar": "missed, with an error in a change of 21% (23% among films), against a bar of 11% and 64% for predicting no change", "least_change_taken_as_resolved": "26%"}, "refractive index": {"bar": "missed, with an error in a change of 4.1% among films, against a bar of 3.5% and 19% for predicting no change", "least_change_taken_as_resolved": "7%"}, "dielectric constant κ": {"bar": "missed, with an error in a change of 37% (45% among films), against a bar of 15% and 90% for predicting no change", "least_change_taken_as_resolved": "57%"}, "mean bond length": {"bar": "missed, with an error in a change of 2.7% among films, against a bar of 2% and 22% for predicting no change", "least_change_taken_as_resolved": "4%"}, "mean coordination number": {"bar": "missed, with an error in a change of 13% (15% among films), against a bar of 10% and 69% for predicting no change", "least_change_taken_as_resolved": "17%"}}}, "atoms_in_the_cell": {"Ge": 9, "Hf": 7, "O": 62, "Sn": 5, "Zn": 20}, "density_g_per_cm3": 6.253, "youngs_modulus_gpa": 98.918, "mean_coordination": 4.805, "mean_bond_length_angstrom": 1.985, "formation_energy_ev_per_atom": -2.07, "static_dielectric_constant": 15.486, "refractive_index": 1.973, "bulk_modulus_gpa": 93.401, "shear_modulus_gpa": 37.37, "electronic_dielectric_constant": 3.759, "hse06_gap_between_levels_at_gamma_ev": 2.898, "failures": [], "structure_from_the_learned_potential": {"cubic_cell_side_angstrom": 10.885, "positions_angstrom": {"Ge": [[1.606, 10.679, 0.096], [10.57, 10.103, 2.776], [6.555, 7.499, 10.161], [3.782, 2.224, 3.02], [2.04, 7.554, 1.015], [10.121, 4.131, 3.734], [9.313, 0.851, 5.082], [1.241, 5.038, 8.655], [10.638, 2.581, 10.13]], "Hf": [[7.534, 6.288, 4.86], [7.583, 8.391, 2.296], [5.641, 2.543, 10.834], [6.195, 1.229, 5.821], [2.262, 4.897, 3.146], [3.351, 9.751, 6.395], [8.384, 9.192, 7.508]], "O": [[0.839, 3.508, 4.141], [10.313, 2.156, 5.765], [4.527, 1.555, 1.536], [7.572, 7.961, 6.083], [9.98, 3.902, 0.244], [5.517, 2.077, 3.883], [6.976, 2.347, 1.492], [6.305, 5.317, 6.222], [0.392, 4.888, 7.156], [8.605, 5.124, 7.841], [3.222, 8.66, 4.683], [5.195, 7.031, 0.684], [0.353, 9.02, 3.978], [7.873, 2.323, 6.899], [1.633, 0.002, 5.917], [9.308, 1.43, 10.768], [10.203, 8.294, 7.628], [8.82, 7.367, 3.547], [1.089, 1.475, 10.745], [2.702, 0.966, 3.708], [3.826, 0.198, 7.888], [7.867, 7.76, 8.939], [10.424, 0.707, 3.694], [1.212, 3.6, 9.668], [9.491, 10.334, 6.091], [5.699, 9.014, 10.031], [9.889, 2.437, 8.524], [7.034, 3.337, 9.505], [6.888, 5.125, 3.307], [3.161, 8.505, 2.014], [10.76, 5.207, 2.517], [4.922, 4.405, 0.463], [7.704, 7.342, 0.664], [4.878, 8.619, 7.144], [6.228, 7.74, 3.826], [6.859, 10.673, 7.125], [2.641, 7.687, 10.24], [1.134, 10.414, 1.821], [0.272, 6.294, 9.54], [2.599, 3.2, 1.976], [4.952, 10.648, 5.284], [5.048, 2.693, 6.719], [2.361, 5.771, 1.109], [3.658, 5.891, 6.223], [8.649, 10.546, 9.011], [3.271, 10.541, 10.794], [0.331, 7.571, 1.344], [9.163, 9.768, 1.773], [0.456, 9.7, 10.101], [7.698, 0.89, 4.454], [2.96, 5.325, 8.764], [5.639, 6.207, 9.123], [1.396, 6.353, 4.227], [3.334, 3.423, 4.352], [9.234, 4.856, 5.114], [4.077, 5.704, 3.239], [3.881, 2.64, 9.716], [6.195, 0.942, 9.678], [1.904, 8.415, 7.103], [8.98, 2.973, 3.164], [6.167, 9.8, 1.985], [2.008, 2.688, 6.892]], "Sn": [[3.934, 5.931, 10.397], [7.956, 1.563, 8.857], [9.593, 3.712, 6.912], [3.55, 2.131, 7.89], [1.505, 1.87, 5.151]], "Zn": [[5.489, 10.267, 8.631], [4.264, 7.561, 3.513], [8.815, 2.748, 1.25], [10.751, 7.152, 3.335], [9.536, 10.309, 10.675], [2.535, 2.835, 0.159], [1.063, 8.219, 8.891], [9.482, 6.651, 8.472], [10.745, 5.677, 0.578], [6.192, 0.728, 2.414], [7.014, 3.24, 3.319], [6.762, 4.668, 8.104], [2.211, 6.969, 5.795], [4.601, 9.379, 0.726], [6.014, 8.989, 5.496], [4.964, 6.719, 7.268], [0.324, 9.338, 6.089], [2.43, 9.88, 3.389], [4.576, 4.396, 5.55], [5.567, 5.515, 1.976]]}}, "structure_relaxed_by_dft": {"cubic_cell_side_angstrom": 10.84, "positions_angstrom": {"Ge": [[1.634, 10.605, 0.013], [10.54, 10.13, 2.726], [6.594, 7.447, 10.117], [3.748, 2.157, 2.981], [2.018, 7.477, 0.987], [10.035, 4.176, 3.754], [9.216, 0.962, 5.018], [1.241, 5.024, 8.633], [10.542, 2.502, 10.125]], "Hf": [[7.53, 6.318, 4.874], [7.559, 8.315, 2.273], [5.643, 2.472, 10.82], [6.13, 1.312, 5.726], [2.238, 4.834, 3.131], [3.318, 9.753, 6.407], [8.341, 9.213, 7.453]], "O": [[0.801, 3.529, 4.101], [10.319, 2.169, 5.766], [4.547, 1.465, 1.537], [7.475, 8.027, 6.044], [9.817, 3.837, 0.274], [5.465, 2.169, 3.864], [7.001, 2.351, 1.515], [6.235, 5.37, 6.161], [0.382, 4.879, 7.13], [8.528, 5.095, 7.816], [3.308, 8.619, 4.704], [5.216, 6.997, 0.739], [0.427, 9.047, 3.918], [7.877, 2.346, 6.643], [1.626, 0.04, 5.904], [9.547, 1.277, 0.184], [10.133, 8.28, 7.471], [8.81, 7.432, 3.596], [1.224, 1.412, 10.367], [2.685, 0.902, 3.687], [3.807, 0.281, 7.848], [7.871, 7.755, 8.872], [10.369, 0.767, 3.65], [1.093, 3.649, 9.709], [9.397, 10.374, 6.027], [5.734, 8.957, 10.039], [9.686, 2.395, 8.554], [6.86, 3.202, 9.266], [6.997, 5.192, 3.257], [3.119, 8.424, 2.028], [10.635, 5.216, 2.493], [4.976, 4.364, 0.504], [7.768, 7.238, 0.639], [4.875, 8.647, 7.168], [6.182, 7.671, 3.788], [6.825, 0.019, 7.234], [2.677, 7.566, 10.182], [1.129, 10.45, 1.743], [0.263, 6.308, 9.471], [2.585, 3.146, 1.945], [4.944, 10.642, 5.28], [5.025, 2.762, 6.675], [2.443, 5.726, 1.178], [3.567, 5.851, 6.302], [8.683, 10.529, 8.977], [3.304, 10.382, 10.688], [0.305, 7.497, 1.287], [9.122, 9.68, 1.78], [0.475, 9.562, 10.043], [7.598, 0.792, 4.346], [2.98, 5.171, 8.796], [5.639, 6.176, 9.1], [1.435, 6.37, 4.138], [3.211, 3.313, 4.379], [9.21, 4.929, 5.147], [4.136, 5.516, 3.388], [3.895, 2.633, 9.711], [6.216, 0.827, 9.803], [1.901, 8.403, 7.074], [8.897, 2.931, 3.345], [6.172, 9.743, 2.015], [1.943, 2.701, 6.925]], "Sn": [[3.972, 5.867, 10.392], [7.759, 1.452, 8.604], [9.553, 3.691, 6.913], [3.534, 2.222, 7.871], [1.531, 1.916, 5.131]], "Zn": [[5.353, 10.217, 8.69], [4.208, 7.434, 3.482], [8.905, 2.557, 1.442], [10.714, 7.169, 3.295], [9.52, 10.194, 10.644], [2.477, 2.839, 0.119], [1.062, 8.163, 8.82], [9.45, 6.635, 8.345], [10.503, 5.644, 0.538], [6.289, 0.718, 2.449], [6.943, 3.318, 3.267], [6.665, 4.637, 7.997], [2.197, 6.972, 5.746], [4.623, 9.318, 0.78], [5.892, 8.941, 5.37], [4.915, 6.741, 7.257], [0.288, 9.373, 6.034], [2.42, 9.792, 3.376], [4.514, 4.473, 5.412], [5.593, 5.492, 2.002]]}}, "run_times": ["melt and quench on the learned potential PET-MAD-S 1.6 (with VASP's single points, to correct its pressure), 6 runs (100 to 103 atoms): 2,064 to 4,238 s each on 16 vCPUs (AMD EPYC).", "r²SCAN+rVV10 relaxation in VASP, 6 runs (100 to 103 atoms): 745 to 7,053 s each on 16 vCPUs (AMD EPYC, Intel Xeon).", "r²SCAN response to a field in VASP, 4 runs (103 atoms): 2,554 to 3,652 s each on 16 vCPUs (AMD EPYC).", "r²SCAN+rVV10 force constants in VASP, 4 runs (103 atoms): 1,612 to 2,168 s each on 16 vCPUs (AMD EPYC).", "r²SCAN+rVV10 elastic constants in VASP, 6 runs (100 to 103 atoms): 3,389 to 15,531 s each on 16 vCPUs (AMD EPYC, Intel Xeon).", "HSE06 levels in VASP, 4 runs (103 atoms): 240 to 410 s each on 16 vCPUs (AMD EPYC, Intel Xeon).", "r²SCAN optical spectrum in VASP, 4 runs (103 atoms): 1,191 to 2,224 s each on 16 vCPUs (AMD EPYC, Intel Xeon)."]}